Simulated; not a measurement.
{"formula": "Zr2FeCo", "space_group": "Fm-3m", "property": "magnetic moments under pressure", "method": {"name": "r²SCAN, from cells of slightly less and more volume with the shape and atoms relaxed, at 0 K", "program": "dft", "known_error": "In our tests of r²SCAN on three strongly magnetic metals, the net moment's fall with pressure was within 12% of the measured one in two of them, but three times too small in YFe₂, and in 29 crystals whose d ln m/d ln V was 1 or more, another meta-GGA found no magnetic order in half, and typically differed by a factor of two in the rest."}, "notes": ["The remaining notes are on the crystal's structure and ground state.", "r²SCAN puts the magnetic metals Cr, Fe and Co too low in energy beside many of their compounds, so one that has been made can seem unstable, most of all where that element is among its competing phases.", "r²SCAN can give a metal moments that are too large, or that the real one lacks, and can choose the wrong order."], "values": {"log_moment_slope_with_log_volume": 2.14, "hydrostatic_bulk_modulus_GPa": 133}, "structure": {"cell": {"a": 6.399}, "sites": [["Zr", "8c", 0.25, 0.25, 0.25], ["Fe", "4a", 0, 0, 0], ["Co", "4b", 0.5, 0.5, 0.5]], "relaxed_in": "r²SCAN", "starting_structure": "a calculated one from the Alexandria database"}, "ground_state": {"method": "r²SCAN", "program": "dft", "energy_above_hull_meV_per_atom": 48, "magnetic_order": "ferromagnetic"}, "notes_on_the_results": {"notes": ["With 2% less and more volume (steps of 0.02 in ln V), and the shape and atoms relaxed, in the same magnetic order, the pressure changes by +2.76 and −2.54 GPa, which is a bulk modulus of 133 GPa.", "The integral of the spin density's size, which is 1.14 μB per atom, changes by −4.33% when squeezed and by +4.25% when stretched, so d ln m/d ln V is 2.14. The net moment changes by −0.009 and +0.011 μB per formula unit."]}, "run_times": {"this_property": ["r²SCAN relaxation in a fixed cell, 3 runs (4 atoms, 15×15×15 k-mesh, spin-polarised, 1 step): 6 to 13 s each on 16 vCPUs, summing to 29 s."]}}